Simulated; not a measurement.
{"formula": "Sc3CF3", "space_group": "R-3", "property": "relaxed structure and formation energy", "method": {"name": "r²SCAN+rVV10", "program": "dft", "known_error": "On layered crystals in our tests, it missed measured formation enthalpies by 0.08 eV per atom and volumes by 1.9% on average; but in 131 F-rich crystals, r²SCAN+rVV10, mostly without a U, made every volume smaller than the measured one, by 6% on average. Its competing phases and elements may have used any of our builds. Put on one zero, their energies agreed within 0.13 meV per atom in nine of ten, but about one magnetic run in fifty ended in another state."}, "notes": ["A learned potential took the relaxation's first steps, and DFT finished it. No distortion of lower symmetry was looked for, except any that an order of spins or orbitals brings, so the crystal may be unstable against one.", "The hull is built from a list of measured and predicted phases of these elements, in the same method. Most of those were relaxed by a learned potential and then loosely by DFT, which in a few left the potential's cell as it was.", "In our tests the cohesive energies of 22 transition metals missed by 0.4 eV per atom on average, and a compound carries its elements' errors in proportion.", "The states at the Fermi level are averaged over about 0.1 eV.", "Our list of phases has no other structure of this formula, so none was compared."], "structure": {"cell": {"a": 5.717, "c": 19.362}, "sites": [["Sc", "18f", 0.0008, 0.3546, 0.4332], ["C", "6c", 0, 0, 0.1668], ["F", "18f", 0.0051, 0.3167, 0.6215]], "relaxed_in": "r²SCAN+rVV10", "before_relaxation": {"source": "a calculated one from the Alexandria database", "space_group": "R-3", "cell": {"a": 5.679, "c": 21.941}, "sites": [["Sc", "18f", 0.0001, 0.3513, 0.4409], ["C", "6c", 0, 0, 0.1667], ["F", "18f", 0.0009, 0.3219, 0.6106]]}}, "values": {"formation_energy_eV_per_atom": -2.726, "energy_above_hull_meV_per_atom": 40, "cohesive_energy_eV_per_atom": 6.01, "band_gap_eV": 0.0, "states_at_fermi_level_per_eV_per_atom": 0.48, "unenhanced_sommerfeld_coefficient_mJ_per_K2_per_mol_of_atoms": 1.14, "density_g_per_cm3": 3.71, "volume_Å3_per_atom": 13.05, "magnetic_order": "none", "dimensions_of_bonding": 3, "is_polar": false, "nearest_neighbours_Å": {"Sc–F": 2.17, "Sc–C": 2.25}, "neighbours": {"Sc": "3 F (1 at 2.17, 1 at 2.18 and 1 at 2.21 Å), 2 C at 2.25 and 2.26 Å and 7 Sc at 3.08 to 3.28 Å [1 more F at 2.81 Å]", "C": "6 Sc (3 at 2.25 and 3 at 2.26 Å)", "F": "3 Sc (1 at 2.17, 1 at 2.18 and 1 at 2.21 Å)"}, "lowest_mixture_of_other_formulas": [{"formula": "Sc2CF2", "space_group": "P-3m1", "share_of_atoms": 0.714, "formation_energy_eV_per_atom": -2.732, "structure_is_from": "OQMD"}, {"formula": "ScF3", "space_group": "Pnma", "share_of_atoms": 0.191, "formation_energy_eV_per_atom": -4.28, "structure_is_from": "the Materials Project"}, {"formula": "Sc", "share_of_atoms": 0.095}], "energy_above_that_mixture_meV_per_atom": 40}, "notes_on_the_results": {"notes": ["Through its 2 C and 3 F, Sc shares edges with 5 Sc, and corners with 6 Sc (Sc–C/F–Sc 93 to 175°).", "The strongest bonds, judged by their lengths, form a three-dimensional network only if contacts that aren't among the listed neighbours are counted too, of which the shortest is Sc–F at 2.81 Å.", "The formation energy is relative to hcp Sc (ferromagnetic in r²SCAN+rVV10, unlike the real metal; the moments lower that metal by about 40 meV per Sc atom), graphite and F₂ molecules.", "The ScF₃ in the mixture lies 9 meV per atom below a measured form, which is in space group Pm-3m (COD 4127282).", "No lower state came from starting with parallel or opposed spins."]}, "run_times": {"relaxation_and_ground_state": ["The learned potential PET-MAD, first guess at the structure, which DFT may not use (14 atoms): 12 s on 4 vCPUs (AMD EPYC).", "r²SCAN+rVV10 single point, 2 runs (14 atoms): 9 s (196 k-points, light settings) and 13 s (4×4×4 k-mesh, spin-polarised) on 4 vCPUs (AMD EPYC).", "r²SCAN+rVV10 single point, 8 runs (spin-polarised, light settings): from 7 s to 20 s (both of those: 14 atoms, 196 k-points) on 16 vCPUs (AMD EPYC), summing to 96 s.", "r²SCAN+rVV10 relaxation, 4 runs (14 atoms): from 8 s (245 k-points, 2 steps) to 26 s (196 k-points, spin-polarised, 9 steps) on 16 vCPUs (AMD EPYC), summing to 69 s.", "r²SCAN+rVV10 single point with band energies (14 atoms, 245 k-points, bands at 244 k-points): 15 s on 16 vCPUs (AMD EPYC).", "Together these used 50 vCPU-minutes."]}}